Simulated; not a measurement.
{"formula": "Hf2ZrRh", "space_group": "P4/mmm", "property": "optical response and colour of a metal", "method": {"name": "r²SCAN", "program": "dft", "known_error": "In our tests on 21 metals, its reflectance near 633 nm missed the measured one by 4 percentage points in the median, but by 19 to 28 in copper, TiN and AuAl₂, and in an earlier test by 38 in VN."}, "notes": ["The spectrum is that of independent particles, without local fields or spin–orbit coupling. The free electrons' damping isn't calculated, but taken as 0.1 eV. The transitions between bands are smeared by 0.1 eV, and their lifetimes, which would smooth peaks and dips, are left out.", "A reflectance is a flat surface's at normal incidence, and the colour is that of its mirror reflection in daylight. They and ε are means over polarisations. The film is free-standing and has that mean ε, and the sunlight is AM1.5G. The sphere is far smaller than the wavelength, and a value for a range is a mean over photon energy.", "The lowest plasmon is taken as the first energy at which ε₁ rises through zero with an ε₂ under 2, or under 5 if that zero is sharp. The strongest peak of energy loss can lie far higher. Over 8 eV ε₁ often grazes zero, so the plasmon can be many eV wide, and another zero could have counted. Its energy hasn't been tested against measurement."], "values": {"unscreened_plasma_energy_of_free_electrons_eV": 4.36, "least_unscreened_plasma_energy_over_polarisations_eV": 4.09, "polarisation_of_plasmon_and_onset": "none, as they are those of the mean ε", "lowest_plasmon_eV": 16.77, "interband_onset_eV": null, "reflectance_percent": {"450 nm": 53, "550 nm": 60, "633 nm": 63, "650 nm": 63}, "permittivity_at_633_nm": {"ε1": -7.3, "ε2": 25}, "interband_ε2": {"0.5 eV": 78, "0.75 eV": 56, "1 eV": 40, "1.25 eV": 28, "1.5 eV": 28, "2 eV": 23, "3 eV": 11, "5 eV": 10}, "plasmonic_quality_−ε1/ε2_at_633_nm": 0.29, "colour_CIELAB": {"L*": 82, "a*": -1, "b*": 7, "C*": 7}, "sunlight_absorbed_by_an_opaque_piece_percent": 38, "daylight_through_a_10_nm_film_percent": 22, "width_of_hyperbolic_range_eV": 0.0, "absorption_of_a_small_sphere_in_water_um2_per_um3": {"400 to 700 nm": 17, "700 to 1350 nm": 4.7}, "mean_interband_ε2_from_800_to_2500_nm": 43}, "structure": {"cell": {"a": 3.28, "c": 7.35}, "sites": [["Hf", "2g", 0, 0, 0.2827], ["Zr", "1c", 0.5, 0.5, 0], ["Rh", "1d", 0.5, 0.5, 0.5]], "relaxed_in": "r²SCAN", "starting_structure": "a calculated one from the Alexandria database"}, "ground_state": {"method": "r²SCAN", "program": "dft", "energy_above_hull_meV_per_atom": 30, "magnetic_order": "none"}, "notes_on_the_results": {"notes": ["The free electrons' plasma energy is 4.36 eV (4.5 across c and 4.1 along c). The mean ε₁ first rises through zero at 3.25 eV, but with an ε₂ of 11 that is too damped to count as a plasmon. The lowest zero that is sharp, or has little loss, is the plasmon at 16.77 eV.", "Up to 8 eV, the mean ε₂ of the transitions between bands has a local peak of 14 at 4.6 eV. It is already over 1 at 0.3 eV, the lowest energy that is looked at, so no onset is given. A clear window, in which it stays under 1 just above the plasmon, is looked for only where the plasmon lies under 5 eV.", "At 633 nm, depending on the polarisation, it reflects 65% across c and 59% along c, a contrast of 5 points by the unrounded values.", "The absorption of a small sphere of it in water has no strong, clear peak between 0.5 and 5 eV, but rises to 53 μm² per μm³ by 5 eV. The sphere's plasmon needs ε₁ near −3.5 and a small ε₂.", "From 3.58 eV to 3.97 eV, ε₁ is negative for one polarisation and positive for another, and that is the widest of several such stretches. But to count as hyperbolic it has to be larger in size than ε₂ in both, and no such range is 0.05 eV wide. Within that stretch it comes nearest at 3.72 eV, where ε is 2.4 + 10i across c and −0.32 + 12i along c."]}, "run_times": {"this_property": ["r²SCAN single point with independent-particle optics (4 atoms, 726 k-points, 363-point k-mesh for the optics, 86 bands, k·p interpolation between the k-points): 46 s on 4 vCPUs (AMD EPYC)."]}}